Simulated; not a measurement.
{"material": "amorphous Hf₈₉Zr₁₁ oxide", "nominal_atomic_percent": {"Hf": 29.67, "O": 66.67, "Zr": 3.67}, "how_its_cells_were_made": "The learned potential PET-MAD-S 1.6 cooled 6 melts of about 100 atoms (starting temperature 4200 to 4500 K) at 93 to 98 K/ps, with its pressure corrected to DFT's, to 45% of their starting temperature, and then to 300 K in a few ps. VASP, in r²SCAN+rVV10 without spin, then relaxed each glass's atoms and volume at 0 K. Springs kept the hot anions from pairing. So fast a quench leaves more disorder than a real glass has, and the composition may really crystallise or unmix.", "cells": 6, "density": {"method": "The volume that VASP's r²SCAN+rVV10 gave after the learned potential's quench.", "known_error": "It was 4% from the measured density (root mean square) in 45 oxide glasses and dense films.", "g_per_cm3": 9.02}, "thermal_conductivity": {"method": "Calculated by the harmonic theory of Allen and Feldman, in r²SCAN+rVV10 without spin, by our plane-wave PAW DFT code. That relaxed each cell's atoms again at its volume, to 0.003 eV/Å, and found its force constants by perturbation theory, at 500 eV and Γ. They were interpolated to 4×4×4 wavevectors, with the long-ranged forces of the Born charges. A mode's diffusivity sums its couplings to the others by the heat flux, and we gave that sum's delta function a Gaussian's standard deviation of 1.1 to 1.2 meV, which is four spacings of the lower half of the modes. The modes have Bose–Einstein statistics, and the structure is frozen at every temperature. Anharmonicity, the long free paths of sound waves, any electrons' heat and a film's interfaces are left out.", "known_error": "It usually reads low, and it failed its check on films. For about 55 bulk oxide glasses at room temperature, it gave a median 0.8 of the measured value, and 0.65 to 1.1 for eight in ten. About a quarter of those were measured as diffusivities, which we multiplied by our own heat capacities. For 19 oxide and nitride films the median was 0.8 too, but that range was 0.5 to 1.6, and it predicted the changes between one laboratory's films no better than assuming none. In–Zn and In–Ga–Zn oxides read 0.45 to 0.75, and no oxide of Hf or Zr could be checked. Other temperatures are nearly unchecked, and the cold values can be much lower still, as Si₃N₄'s was at 100 K.", "numerical_tests": "In tests on three to fourteen oxide cells each, other k-points, a higher cutoff or HSE06 moved the value at 300 K by under 2%. Twice the atoms moved Al₂O₃'s by 2%, and SiO₂'s by −1 ± 8%. VASP's force constants, with our own sum, agreed within 3% in two cells.", "cautions": ["Some of these results are doubtful; see the notes after them."], "at_300_k_w_per_m_k": 0.873, "its_standard_error_over_the_cells": 0.02, "by_cell_at_300_k_w_per_m_k": {"1": 0.889, "2": 0.825, "3": 0.948, "4": 0.855, "5": 0.864, "6": 0.858}, "thermal_diffusivity_at_300_k_mm2_per_s": 0.342, "by_temperature_w_per_m_k": {"100 K": 0.423, "150 K": 0.588, "200 K": 0.714, "250 K": 0.806, "300 K": 0.873, "400 K": 0.957, "500 K": 1.0, "600 K": 1.03}, "notes_on_the_results": {"cautions": ["In cell 4, some interpolated modes away from Γ are imaginary, and are left out."]}}, "minimum_thermal_conductivity": {"method": "Cahill and Pohl's formula, for comparison, with the speeds of sound from Voigt's averages of VASP's r²SCAN+rVV10 elastic constants. For those a learned potential proposed how the ions follow a strain.", "known_error": "For about 75 oxides and nitrides, the value at 300 K was a median 1.0 times the measured one, and 0.7 to 1.6 for eight in ten. Such cells' Young's moduli average about a fifth under the measured ones, so the speeds are probably a tenth low.", "longitudinal_and_transverse_speeds_km_per_s": [4.87, 2.5], "at_300_k_w_per_m_k": 0.92, "at_high_temperature_w_per_m_k": 1.0}, "thermodynamics": {"method": "Our harmonic sums over the same r²SCAN+rVV10 modes of our DFT code, at constant volume.", "known_error": "They weren't checked against measurements. They leave out anharmonicity, expansion, the glass transition and the configurational entropy.", "heat_capacity_j_per_g_k": {"100 K": 0.118, "150 K": 0.177, "200 K": 0.223, "250 K": 0.257, "300 K": 0.282, "400 K": 0.315, "500 K": 0.333, "600 K": 0.344}, "vibrational_entropy_at_300_k_j_per_k_and_mole_of_atoms": 20.2, "zero_point_energy_mev_per_atom": 67.6}, "vibrations": {"method": "Our sums over the same harmonic r²SCAN+rVV10 modes and Allen–Feldman diffusivities of our DFT code, with the cells pooled. A participation ratio is 1 where all atoms share a mode's energy equally.", "known_error": "They weren't checked against measurements. In four cells of various glasses, VASP's wavenumbers agreed within about 5 cm⁻¹ (root mean square). So small a cell describes the lowest band poorly, and overstates a localised mode's participation ratio.", "columns": ["per cent of the modes", "their mean diffusivity in mm²/s", "per cent of the conductivity at 300 K", "their mean participation ratio at Γ", "per cent of the infrared intensity at Γ, by the Born charges of every cell"], "by_wavenumber_per_cm": {"0 to 50": [1.9, 0.794, 5.7, 0.17, 0.1], "50 to 100": [7.9, 0.479, 14.3, 0.24, 0.6], "100 to 150": [10.3, 0.397, 15.3, 0.26, 1.4], "150 to 200": [9.0, 0.353, 11.5, 0.32, 2.6], "200 to 250": [8.2, 0.256, 7.4, 0.34, 6.3], "250 to 300": [7.2, 0.264, 6.3, 0.33, 12.9], "300 to 350": [6.5, 0.301, 6.2, 0.34, 15.0], "350 to 400": [6.8, 0.322, 6.4, 0.34, 17.0], "400 to 450": [7.1, 0.331, 6.4, 0.34, 10.5], "450 to 500": [7.3, 0.317, 5.9, 0.33, 9.4], "500 to 550": [6.7, 0.292, 4.6, 0.31, 8.2], "550 to 600": [5.7, 0.285, 3.4, 0.3, 5.4], "600 to 650": [4.1, 0.297, 2.3, 0.27, 3.7], "650 to 700": [3.2, 0.341, 1.9, 0.29, 2.0], "700 to 750": [3.6, 0.255, 1.4, 0.24, 1.7], "750 to 800": [2.8, 0.188, 0.7, 0.15, 1.5], "800 to 850": [1.8, 0.111, 0.2, 0.09, 1.0], "850 to 900": [0.2, 0.072, 0.0, 0.04, 0.4]}}, "dielectric_response": {"method": "Perturbation theory in r²SCAN+rVV10 by our DFT code, on a shifted 2×2×2 mesh, with the ions' part from the harmonic modes at Γ. One soft mode can dominate that part in a cell, so these are medians over every cell.", "known_error": "These weren't themselves checked against measurements. In 356 oxide cells both constants were a median 2% above those of a method in VASP, whose static constant erred by about 25% against measured oxides. That one was 1.6 to 1.8 times too high for five of nine films with much La or Zr, and only 0.4 to 0.6 of the four highest measured constants, those of Nb₂O₅, SrTa₂O₆, LaLuO₃ and a bismuth borate.", "electronic_dielectric_constant": 4.45, "static_dielectric_constant": 20.4, "mean_born_charges_e": {"Hf": 5.0, "O": -2.51, "Zr": 5.19}}, "run_times": ["r²SCAN+rVV10 relaxation, perturbation theory with a field and Allen–Feldman sums in our DFT code, 6 runs (99 to 102 atoms): 796 to 990 s each on 16 vCPUs (AMD EPYC)."]}